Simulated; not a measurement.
{"formula": "C21H14N4", "space_group": "P-1", "property": "spin–orbit splittings at the band edges", "method": {"name": "r²SCAN with spin–orbit coupling", "program": "dft", "known_error": "In our tests on 11 semiconductors with no atom heavier than tellurium, r²SCAN's split-off energies were typically 5% under the measured ones (in Carrier and Wei, arXiv:cond-mat/0403409), while its gaps are usually too narrow, and its spin splittings have had only one test against measurement (Sakano et al., arXiv:1205.3005)."}, "notes": ["The bands, and so the gap, were made self-consistent with spin–orbit coupling, with no atom moved.", "The crystal has an inversion, which with time reversal keeps every level twofold, so no band's spins are split.", "Coordinates of k are in the reciprocal axes of the conventional cell.", "The remaining notes are on the crystal's structure and ground state.", "In a crystal of molecules, the gap in r²SCAN+rVV10 was typically 35 to 45% narrower than by G₀W₀ in our tests."], "values": {"r²SCAN_gap_without_the_coupling_eV": 3.46, "r²SCAN_gap_with_the_coupling_eV": 3.46, "valence_top_at": "zone-boundary point k = (0.5, 0, −0.5)", "conduction_bottom_at": "zone-boundary point k = (0.5, −0.5, 0)", "valence_spin_splitting_meV": 0, "valence_spin_splitting_coefficient_α_eV_Å": 0, "conduction_spin_splitting_meV": 0, "conduction_spin_splitting_coefficient_α_eV_Å": 0}, "structure": {"cell": {"a": 7.531, "b": 9.318, "c": 12.299, "alpha": 92.13, "beta": 99.44, "gamma": 102.5}, "sites": [["C", "2i", 0.0087, 0.0007, 0.2337], ["C", "2i", 0.0599, 0.3455, 0.3161], ["C", "2i", 0.0567, 0.5619, 0.7384], ["C", "2i", 0.0977, 0.4491, 0.6754], ["C", "2i", 0.141, 0.5896, 0.8497], ["C", "2i", 0.143, 0.936, 0.4051], ["C", "2i", 0.1898, 0.2904, 0.2772], ["C", "2i", 0.1857, 0.0144, 0.3081], ["C", "2i", 0.2156, 0.364, 0.7226], ["C", "2i", 0.2167, 0.8097, 0.1742], ["C", "2i", 0.2446, 0.2122, 0.086], ["C", "2i", 0.2611, 0.5059, 0.8965], ["C", "2i", 0.2627, 0.3345, 0.1735], ["C", "2i", 0.2794, 0.1857, 0.3478], ["C", "2i", 0.2982, 0.3924, 0.8334], ["C", "2i", 0.3188, 0.9352, 0.251], ["C", "2i", 0.3221, 0.096, 0.0909], ["C", "2i", 0.4429, 0.0497, 0.1871], ["C", "2i", 0.4413, 0.8794, 0.336], ["C", "2i", 0.4416, 0.8352, 0.7263], ["C", "2i", 0.4838, 0.2192, 0.3519], ["H", "2i", 0.0337, 0.3165, 0.3978], ["H", "2i", 0.0342, 0.427, 0.5889], ["H", "2i", 0.1158, 0.6791, 0.8993], ["H", "2i", 0.1568, 0.2205, 0.0081], ["H", "2i", 0.1949, 0.4182, 0.1378], ["H", "2i", 0.2442, 0.2764, 0.6728], ["H", "2i", 0.25, 0.1994, 0.4308], ["H", "2i", 0.29, 0.0204, 0.0174], ["H", "2i", 0.3254, 0.5298, 0.9828], ["H", "2i", 0.2946, 0.8065, 0.726], ["H", "2i", 0.3908, 0.3261, 0.8703], ["H", "2i", 0.4097, 0.3872, 0.1984], ["H", "2i", 0.4331, 0.7026, 0.5821], ["H", "2i", 0.4663, 1.0114, 0.8455], ["N", "2i", 0.1111, 0.8749, 0.4819], ["N", "2i", 0.135, 0.0131, 0.8204], ["N", "2i", 0.1497, 0.7138, 0.1082], ["N", "2i", 0.4605, 0.1667, 0.5998]], "relaxed_in": "r²SCAN+rVV10", "starting_structure": "a measured one from the Crystallography Open Database"}, "ground_state": {"method": "r²SCAN+rVV10", "program": "dft", "energy_above_hull_meV_per_atom": 359, "magnetic_order": "none"}, "notes_on_the_results": {"notes": ["Without the coupling, neither edge is a threefold level that lies clear of the other bands, so no split-off energy is given.", "The remaining notes are on the crystal's structure and ground state.", "Its volume ends 5% smaller than in the measured structure from which it began. The calculation leaves out thermal and zero-point expansion."]}, "run_times": {"this_property": ["r²SCAN single point, 2 runs (78 atoms): 12 s (12 k-points) and 38 s (60 k-points) on 16 vCPUs (Intel Xeon).", "r²SCAN single point with band energies, 2 runs (78 atoms, 12 k-points): 28 s (bands at 30 k-points) and 57 s (bands at 64 k-points) on 16 vCPUs (Intel Xeon).", "r²SCAN+SOC single point with band energies (78 atoms, 12 k-points, with a search for the band edges over many further k-points): 39 s on 16 vCPUs (Intel Xeon).", "Together these used 46 vCPU-minutes."]}}